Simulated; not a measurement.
{"formula": "C9H15NOS", "space_group": "P-1", "property": "band gap", "method": {"name": "HSE06, without phonons or spin–orbit coupling, but for the values that name the coupling", "program": "dft", "known_error": "In our tests on crystals of molecules or rare-gas atoms, HSE06's gap was 2 to 4.6 eV narrower than our G₀W₀'s and 3.8 narrower than one measured band gap, though 0.3 above one edge of absorption."}, "notes": ["HSE06's band edges were sought on its k-mesh, at points where the ground state's bands lie at or near their edges, and where its own levels pointed to a narrower gap. So a place that symmetry doesn't fix is usually taken from those bands, and is only rough.", "Coordinates of k are in the reciprocal axes of the conventional cell."], "values": {"band_gap_eV": 4.56, "gap_type": "indirect", "valence_top_at": "near k = (0.38, 0.06, −0.27)", "conduction_bottom_at": "zone-boundary point k = (0, 0.5, 0)", "least_direct_gap_eV": 4.69, "least_direct_gap_at": "zone-boundary point k = (0, 0.5, 0)", "band_gap_with_spin_orbit_eV": 4.56}, "structure": {"cell": {"a": 5.919, "b": 7.33, "c": 11.446, "alpha": 95.9, "beta": 104, "gamma": 106.15}, "sites": [["C", "2i", 0.0282, 0.22, 0.4545], ["C", "2i", 0.0539, 0.8136, 0.9005], ["C", "2i", 0.0632, 0.7872, 0.77], ["C", "2i", 0.1851, 0.7419, 0.5932], ["C", "2i", 0.2358, 0.7331, 0.9807], ["C", "2i", 0.2454, 0.7756, 0.1149], ["C", "2i", 0.2381, 0.747, 0.7214], ["C", "2i", 0.3472, 0.6911, 0.3137], ["C", "2i", 0.3786, 0.3016, 0.8097], ["H", "2i", 0.1121, 0.2141, 0.5483], ["H", "2i", 0.0586, 0.7431, 0.123], ["H", "2i", 0.1038, 0.9689, 0.936], ["H", "2i", 0.1548, 0.6552, 0.3126], ["H", "2i", 0.1807, 0.5766, 0.9494], ["H", "2i", 0.2426, 0.4097, 0.1266], ["H", "2i", 0.2994, 0.7089, 0.5388], ["H", "2i", 0.2706, 0.1509, 0.7676], ["H", "2i", 0.3007, 0.397, 0.7573], ["H", "2i", 0.3386, 0.9306, 0.1523], ["H", "2i", 0.3634, 0.3286, 0.9025], ["H", "2i", 0.4028, 0.7259, 0.776], ["H", "2i", 0.4173, 0.7947, 0.9681], ["H", "2i", 0.4283, 0.5975, 0.3663], ["H", "2i", 0.4427, 0.8427, 0.3593], ["O", "2i", 0.1894, 0.2678, 0.0922], ["N", "2i", 0.3644, 0.6577, 0.1887], ["S", "2i", 0.1657, 0.1786, 0.3432]], "relaxed_in": "r²SCAN+rVV10", "starting_structure": "a measured one from the Crystallography Open Database"}, "ground_state": {"method": "r²SCAN+rVV10", "program": "dft", "energy_above_hull_meV_per_atom": 153, "band_gap_eV": 3.7, "magnetic_order": "none"}, "notes_on_the_results": {"notes": ["Spin–orbit coupling doesn't change the gap in r²SCAN on this structure, and so is taken not to change HSE06's.", "The remaining notes are on the crystal's structure and ground state.", "Its volume ends 8% smaller than in the measured structure from which it began. The calculation leaves out thermal and zero-point expansion."]}, "run_times": {"this_property": ["HSE06 single point with band energies (54 atoms, 18 k-points, bands at 7 k-points): 23 s on 16 vCPUs (AMD EPYC).", "r²SCAN single point, 2 runs (54 atoms): 5 s (24 k-points) and 11 s (100 k-points) on 16 vCPUs (AMD EPYC).", "r²SCAN single point with band energies, 2 runs (54 atoms, 24 k-points): 17 s (bands at 46 k-points) and 18 s (bands at 114 k-points) on 16 vCPUs.", "r²SCAN+SOC single point with band energies (54 atoms, 24 k-points, with a search for the band edges over many further k-points): 15 s on 16 vCPUs (AMD EPYC).", "Together these used 24 vCPU-minutes.", "Of these, the runs added for a study of the band edges with spin–orbit coupling (methods run: r²SCAN, r²SCAN+SOC) used 18 vCPU-minutes.", "A calculation may also rest on runs that weren't added for it."]}}